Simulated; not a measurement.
{"formula": "C4H5CuN2S3", "space_group": "P2_1/c", "property": "refractive index and optical absorption", "method": {"name": "r²SCAN+rVV10 by independent particles, moved to HSE06's gap, without excitons, local fields, phonons or spin–orbit coupling", "program": "dft", "known_error": "In our tests on 54 crystals with direct gaps over 1.2 eV, it missed the refractive index measured below the gap by 3% on average, while Abbe numbers were about a quarter too high, and absorption near the edge was often only half the measured."}, "notes": ["Local fields would lower the index and the absorption most for light polarised perpendicular to its layers. In our tests on four layered semiconductors, that index less the one within the layers was 0.2 to 0.6 too high, so a large birefringence may be half the real one, and a small one many times too small or of the wrong sign.", "The onsets share the error of HSE06's gap. In our tests on 80 compounds of Cu or Ag, HSE06 missed the measured gap by 0.35 eV on average, and was usually too narrow.", "Coordinates of k are in the reciprocal axes of the conventional cell.", "The remaining notes are on the crystal's structure and ground state.", "r²SCAN+rVV10 puts Cu's and Ag's filled d levels too high, so such a compound's gap is typically 0.6 to 1.1 eV too narrow, and can close."], "values": {"refractive_index_at_long_wavelengths": 2.04, "electronic_permittivity": 4.14, "refractive_index_at_589_nm": 2.14, "refractive_index_at_589_nm_by_polarisation": {"at 31° from c": 1.89, "along b": 2.18, "at 16° from a": 2.33}, "birefringence_at_long_wavelengths": 0.386, "birefringence_at_589_nm": 0.443, "abbe_number": 11, "onset_of_direct_absorption_at_1_per_μm_eV": 2.97, "onset_above_band_gap_eV": 0.06, "onset_of_direct_absorption_at_10_per_μm_eV": 3.19, "direct_absorption_at_589_nm_per_μm": 0, "efficiency_of_an_ideal_solar_cell_0.5_μm_thick_by_direct_absorption_percent": 4.9}, "structure": {"cell": {"a": 5.797, "b": 19.68, "c": 6.655, "beta": 105.34}, "sites": [["Cu", "4e", 0.1744, 0.2007, 0.2008], ["C", "4e", 0.2256, 0.142, 0.7883], ["C", "4e", 0.31, 0.6519, 0.2388], ["C", "4e", 0.3947, 0.0302, 0.6979], ["C", "4e", 0.4345, 0.59, 0.779], ["N", "4e", 0.4193, 0.1501, 0.722], ["N", "4e", 0.4948, 0.6776, 0.2449], ["H", "4e", 0.2952, 0.5874, 0.6314], ["H", "4e", 0.2964, 0.0208, 0.5363], ["H", "4e", 0.3493, 0.5933, 0.9062], ["H", "4e", 0.4761, 0.1975, 0.6975], ["H", "4e", 0.4837, 0.516, 0.2685], ["S", "4e", 0.0436, 0.2054, 0.8253], ["S", "4e", 0.0569, 0.8867, 0.7271], ["S", "4e", 0.1761, 0.0566, 0.8359]], "relaxed_in": "r²SCAN+rVV10", "starting_structure": "a measured one from the Crystallography Open Database"}, "ground_state": {"method": "r²SCAN+rVV10", "program": "dft", "energy_above_hull_meV_per_atom": 188, "magnetic_order": "none"}, "notes_on_the_results": {"notes": ["Every transition is moved up by 0.99 eV, which makes the least direct gap 2.91 eV, as in HSE06. That is also its band gap.", "The transition across r²SCAN+rVV10's least direct gap, at the zone-boundary point k = (0.5, 0, 0), is forbidden or nearly so: its Kane energy 2|p|²/m is under 0.01 eV. The first transition at that point whose mean Kane energy is 1 eV or more lies 1.42 eV higher.", "Some polarisation reaches 1 per μm at 2.95 eV, and at 3.43 eV all of them do, a spread of 0.48 eV. The first polarisation lies at 36° from c and the last at 32° from a, 71° apart.", "Up to 10 eV, the mean ε₂, smoothed by 0.1 eV, has 5 peaks, of which the lowest in energy and the most prominent are 2.5 at 3.7 eV, 3.7 at 5.3 eV, 4.0 at 5.9 eV and 3.6 at 8.8 eV.", "Sunlight (AM1.5G) offers 2.4 mA/cm² above the band gap of 2.91 eV, of which a film 500 nm thick on a mirror, with no reflection at its front, absorbs 2.0. With only the radiative loss of a perfect absorber with that gap, a film's efficiency would be 4.9%.", "The remaining notes are on the crystal's structure and ground state.", "Its volume ends 6% smaller than in the measured structure from which it began. The calculation leaves out thermal and zero-point expansion."]}, "run_times": {"this_property": ["HSE06 single point with band energies (60 atoms, 12 k-points, bands at 6 k-points): 39 s on 32 vCPUs (AMD EPYC).", "r²SCAN+rVV10 single point with independent-particle optics (60 atoms, 24 k-points, 12-point k-mesh for the optics, 300 bands, k·p interpolation between the k-points): 57 s on 16 vCPUs (AMD EPYC).", "r²SCAN+rVV10 single point with independent-particle optics (60 atoms, 24 k-points, 1 k-point for the optics, 82 empty bands): 43 s on 16 vCPUs (AMD EPYC).", "Together these used 47 vCPU-minutes."]}}